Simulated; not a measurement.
{"formula": "Rh3In3Ga", "space_group": "R-3m", "property": "relaxed structure and formation energy", "method": {"name": "r²SCAN", "program": "dft", "known_error": "On alloys and other crystals with few anions or none in our tests, it missed measured formation enthalpies by 0.05 eV per atom and volumes by 1.5% on average. Its competing phases and elements may have used any of our builds. Put on one zero, their energies agreed within 0.13 meV per atom in nine of ten, but about one magnetic run in fifty ended in another state."}, "notes": ["A learned potential took the relaxation's first steps, and DFT finished it. No distortion of lower symmetry was looked for, except any that an order of spins or orbitals brings, so the crystal may be unstable against one.", "The hull is built from a list of measured and predicted phases of these elements, in the same method. Most of those were relaxed by a learned potential and then loosely by DFT, which in a few left the potential's cell as it was.", "In our tests the cohesive energies of 22 transition metals missed by 0.4 eV per atom on average, and a compound carries its elements' errors in proportion.", "The states at the Fermi level are averaged over about 0.1 eV.", "The formation energy is relative to fcc Rh, tetragonal In and α-Ga.", "Our list of phases has no other structure of this formula, so none was compared."], "caution": "Some of these results are doubtful; see the notes after them.", "structure": {"cell": {"a": 8.781, "c": 5.543}, "sites": [["Rh", "9d", 0.5, 0, 0.5], ["In", "9e", 0.5, 0, 0], ["Ga", "3a", 0, 0, 0]], "relaxed_in": "r²SCAN", "before_relaxation": {"source": "a calculated one from the Alexandria database", "space_group": "R-3m", "cell": {"a": 8.881, "c": 5.585}, "sites": [["Rh", "9d", 0.5, 0, 0.5], ["In", "9e", 0.5, 0, 0], ["Ga", "3a", 0, 0, 0]]}}, "values": {"formation_energy_eV_per_atom": -0.468, "energy_above_hull_meV_per_atom": 83, "cohesive_energy_eV_per_atom": 4.23, "band_gap_eV": 0.0, "states_at_fermi_level_per_eV_per_atom": 0.56, "unenhanced_sommerfeld_coefficient_mJ_per_K2_per_mol_of_atoms": 1.33, "density_g_per_cm3": 9.73, "volume_Å3_per_atom": 17.63, "magnetic_order": "none", "list_of_orders": [{"order": "parallel spins", "energy_meV_per_magnetic_atom": -1.9}, {"order": "no moments", "energy_meV_per_magnetic_atom": 0}], "dimensions_of_bonding": 3, "is_polar": false, "nearest_neighbours_Å": {"Rh–Ga": 2.7, "Rh–In": 2.7}, "neighbours": {"Rh": "6 In (4 at 2.70 and 2 at 2.77 Å), 2 Ga at 2.70 Å and 4 Rh at 3.14 Å [distorted cuboctahedron]", "In": "6 Rh (4 at 2.70 and 2 at 2.77 Å), 4 In at 3.14 Å and 2 Ga at 3.14 Å", "Ga": "6 Rh at 2.70 Å and 6 In at 3.14 Å"}, "lowest_mixture_of_other_formulas": [{"formula": "Rh5In6", "space_group": "P-3m1", "share_of_atoms": 0.436, "formation_energy_eV_per_atom": -0.512, "structure_is_from": "our own calculations"}, {"formula": "Rh5InGa4", "space_group": "P4/mmm", "share_of_atoms": 0.357, "formation_energy_eV_per_atom": -0.693, "structure_is_from": "OQMD"}, {"formula": "RhIn3", "space_group": "P4_2/mnm", "share_of_atoms": 0.206, "formation_energy_eV_per_atom": -0.392, "structure_is_from": "the Materials Project"}], "energy_above_that_mixture_meV_per_atom": 83}, "notes_on_the_results": {"notes": ["This is the lowest state found from eight collinear starts. The list's distances and energies, per Rh, are from rougher runs with fewer k-points, on the structure relaxed from parallel spins. With the two compared states relaxed and with the full k-points, the lowest of them loses its moments."]}, "run_times": {"relaxation_and_ground_state": ["The learned potential PET-MAD, first guess at the structure, which DFT may not use (7 atoms): 22 s on 4 vCPUs (Intel Xeon).", "r²SCAN single point, 13 runs: from 5 s (7 atoms, 7×7×7 k-mesh, light settings) to 35 s (7 atoms, 9×9×9 k-mesh, spin-polarised) on 4 vCPUs (AMD EPYC), summing to 3.7 min.", "r²SCAN single point, 3 runs (14 atoms, 128 k-points, spin-polarised, light settings): 9 to 15 s each on 16 vCPUs (AMD EPYC), summing to 37 s.", "r²SCAN relaxation (7 atoms, 7×7×7 k-mesh, 5 steps): 8 s on 4 vCPUs (AMD EPYC).", "r²SCAN relaxation (7 atoms, 9×9×9 k-mesh, 4 steps): 7 s on 16 vCPUs (AMD EPYC).", "r²SCAN single point with band energies (7 atoms, 448 k-points, bands at 189 k-points): 24 s on 4 vCPUs (AMD EPYC).", "Together these used 30 vCPU-minutes."]}}